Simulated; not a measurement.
{"formula": "Rh2Pt8Zn", "space_group": "C2/m", "property": "relaxed structure and formation energy", "method": {"name": "r²SCAN", "program": "dft", "known_error": "On alloys and other crystals with few anions or none in our tests, it missed measured formation enthalpies by 0.05 eV per atom and volumes by 1.5% on average. Its competing phases and elements may have used any of our builds. Put on one zero, their energies agreed within 0.13 meV per atom in nine of ten, but about one magnetic run in fifty ended in another state."}, "notes": ["A learned potential took the relaxation's first steps, and DFT finished it. No distortion of lower symmetry was looked for, except any that an order of spins or orbitals brings, so the crystal may be unstable against one.", "The values with spin–orbit coupling rest on a further run, with no atom moved and the spins started along c. All the others leave it out.", "The hull is built from a list of measured and predicted phases of these elements, in the same method. Most of those were relaxed by a learned potential and then loosely by DFT, which in a few left the potential's cell as it was.", "In our tests the cohesive energies of 22 transition metals missed by 0.4 eV per atom on average, and a compound carries its elements' errors in proportion.", "The states at the Fermi level are averaged over about 0.1 eV.", "A label such as Pt1 counts that element's sites, in the structure's order.", "The formation energy is relative to fcc Rh, fcc Pt and hcp Zn.", "Our list of phases has no other structure of this formula, so none was compared.", "The magnetic orders were compared without spin–orbit coupling, which is strong on Rh, and can change which is lowest."], "caution": "Some of these results are doubtful; see the notes after them.", "values": {"formation_energy_eV_per_atom": -0.142, "energy_above_hull_meV_per_atom": 18, "cohesive_energy_eV_per_atom": 5.4, "band_gap_eV": 0.0, "states_at_fermi_level_per_eV_per_atom": 1.25, "unenhanced_sommerfeld_coefficient_mJ_per_K2_per_mol_of_atoms": 2.94, "density_g_per_cm3": 18.63, "volume_Å3_per_atom": 14.85, "magnetic_order": "ferromagnetic", "kind_of_order_is_decided_in_this_method": false, "net_moment_μB_per_formula_unit": 1.64, "formation_energy_with_spin_orbit_eV_per_atom": -0.134, "band_gap_with_spin_orbit_eV": 0.0, "states_at_fermi_level_with_spin_orbit_per_eV_per_atom": 1.28, "dimensions_of_bonding": 3, "is_polar": false, "nearest_neighbours_Å": {"Pt–Pt": 2.71, "Pt–Zn": 2.72, "Rh–Pt": 2.72}, "neighbours": {"Rh": "10 Pt at 2.72 to 2.79 Å and 2 Rh at 2.77 Å [cuboctahedron]", "Pt1": "8 Pt at 2.71 to 2.85 Å, 3 Rh (2 at 2.72 and 1 at 2.75 Å) and 1 Zn at 2.72 Å [cuboctahedron]", "Pt2": "1 Zn at 2.73 Å, 8 Pt at 2.74 to 2.83 Å and 3 Rh (1 at 2.76 and 2 at 2.79 Å) [cuboctahedron]", "Pt3": "7 Pt at 2.71 to 2.79 Å, 3 Rh (1 at 2.72 and 2 at 2.79 Å) and 2 Zn at 2.76 Å [cuboctahedron]", "Pt4": "1 Rh at 2.73 Å, 9 Pt at 2.75 to 2.81 Å and 2 Zn at 2.76 Å [cuboctahedron]", "Zn": "12 Pt (2 at 2.72, 2 at 2.73 and 8 at 2.76 Å) [cuboctahedron]"}, "shortest_distances_of_other_pairs_Å": {"Zn–Zn": 3.9, "Rh–Zn": 3.94}, "lowest_mixture_of_other_formulas": [{"formula": "RhPt", "space_group": "I4_1/amd", "share_of_atoms": 0.364, "formation_energy_eV_per_atom": -0.029, "structure_is_from": "Alexandria"}, {"formula": "Pt7Zn", "space_group": "Fm-3m", "share_of_atoms": 0.364, "formation_energy_eV_per_atom": -0.21, "structure_is_by_analogy": true}, {"formula": "Pt5Zn", "space_group": "Cmmm", "share_of_atoms": 0.273, "formation_energy_eV_per_atom": -0.267, "structure_is_from": "Alexandria"}], "energy_above_that_mixture_meV_per_atom": 18}, "structure": {"cell": {"a": 14.065, "b": 3.898, "c": 6.18, "beta": 105.4}, "sites": [["Rh", "4i", 0.2762, 0, 0.3676], ["Pt", "4i", 0.0926, 0, 0.4466], ["Pt", "4i", 0.1809, 0, 0.9148], ["Pt", "4i", 0.3637, 0, 0.8166], ["Pt", "4i", 0.4544, 0, 0.2714], ["Zn", "2a", 0, 0, 0]], "relaxed_in": "r²SCAN", "before_relaxation": {"source": "a calculated one from the Alexandria database", "space_group": "C2/m", "cell": {"a": 14.147, "b": 3.944, "c": 6.227, "beta": 105.48}, "sites": [["Rh", "4i", 0.2761, 0, 0.3675], ["Pt", "4i", 0.0925, 0, 0.4473], ["Pt", "4i", 0.1811, 0, 0.9145], ["Pt", "4i", 0.364, 0, 0.8169], ["Pt", "4i", 0.4545, 0, 0.2711], ["Zn", "2a", 0, 0, 0]]}}, "notes_on_the_results": {"notes": ["The magnetic order is undecided, since the lowest states are too close to rank with confidence. DFT often gives a metal weak moments that the real one lacks, so this one's may not be real.", "Spin–orbit coupling takes its largest spin moment from 0.45 to 0.26 μB."]}, "run_times": {"relaxation_and_ground_state": ["The learned potential PET-MAD, first guess at the structure, which DFT may not use (11 atoms): 14 s on 4 vCPUs (AMD EPYC).", "r²SCAN single point (11 atoms, 72 k-points, spin-polarised): 17 s on 4 vCPUs (AMD EPYC).", "r²SCAN single point, 17 runs: from 8 s (11 atoms, 336 k-points, light settings) to 85 s (22 atoms, 294 k-points, spin-polarised) on 16 vCPUs, summing to 8.6 min.", "r²SCAN relaxation, 3 runs: from 20 s (11 atoms, 240 k-points, spin-polarised, 4 steps) to 86 s (22 atoms, 294 k-points, spin-polarised, 4 steps) on 16 vCPUs (AMD EPYC), summing to 2.2 min.", "r²SCAN single point, 17 runs (spin-polarised, light settings): from 75 s (22 atoms, 180 k-points) to 2.1 min (22 atoms, 168 k-points) on 16 vCPUs, summing to 29 min.", "r²SCAN single point with band energies (11 atoms, 588 k-points, bands at 372 k-points, spin-polarised): 49 s on 16 vCPUs (AMD EPYC).", "r²SCAN single point with density of states (11 atoms, 135 k-points, 1,080-point k-mesh for the density of states, spin-polarised): 18 s on 16 vCPUs (AMD EPYC).", "r²SCAN+SOC single point with density of states (11 atoms, 135 k-points, 1,080-point k-mesh for the density of states): 69 s on 16 vCPUs (AMD EPYC).", "Together these used 11 vCPU-hours."]}}